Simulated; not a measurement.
{"material": "amorphous SiO₂/largely crystalline HfO₂ with an oxide layer of 75% Nb and 25% Sc", "family": "dipole layers between amorphous silica and largely crystalline hafnia", "design": {"dopant": "Sc", "codopant": "Nb", "share": 75}, "added_cations_1e14_per_cm2": {"Nb": 5.44, "Sc": 1.81}, "method": "Learned potentials made this structure. NEP89 quenched the two films, and PET-MAD relaxed them, and then, with every mass set to 25 u, melted the middle of the stack at 5000 K, held it at 3200 K for 4.5 ps, cooled it to 1400 K in 9 ps and then to 100 K, and relaxed it. r²SCAN at 500 eV (PAW, Γ point, dipole correction) then relaxed it for up to 12 steps, towards 0.12 eV/Å. Atoms tagged 0 stayed where the potentials put them, and those tagged 2 moved as one body. The undoped stacks' and crystalline oxides' values were calculated beforehand in the DFT code, with the same PAW files. A threshold shift is the vacuum step of a blank, which is the same stack with a layer of HfO₂, less this stack's.", "check_against_measurements": "This method missed its check: for six elements, differences between mean shifts were 0.32 V off, where 0.25 was allowed and predicting no change gives 0.44. That supports a large change's direction, and not its size. The other quantities are unchecked. No measured shift was compared for Nb. Measured with Sc alone, in other stacks: −0.05 V for a whole film of its oxide, with fixed charge taken out (Adachi et al., ECS Transactions 11(4), 157, 2007).", "limits": "There is no silicon channel, gate metal or fixed charge, and the layer was put at the interface by hand. The potentials have no explicit long-range electrostatics. PET-MAD's energies favour large dipoles more than r²SCAN's do, so it probably exaggerates differences between layers. The slab's free faces can set its gap. The melt's height is fixed by an assumed volume for each oxide, which the added thickness mostly repeats.", "note": "This is one small glass. Its step scatters from glass to glass by 0.6 to 1.2 V, depending on the layer, so only the mean of many is a prediction. A state's shares are as the DFT code divides it among the atoms, and another division would give other shares.", "zero_of_the_shifts": "The blank only adds HfO₂ to HfO₂, which should shift nothing, yet its vacuum step lies 0.26 ± 0.05 V from that of the stack with no layer, for an unknown cause. So the zero of these shifts is unsure by about that much, and those from the blank were mostly more negative than the measured ones. This layer's mean shift is negative from the blank and positive from the stack with no layer, so the calculation doesn't show which way it moves a threshold.", "threshold_shift_of_all_cells_V": {"mean": -0.205, "standard_error": 0.066, "cells": 126, "mean_from_the_stack_with_no_layer": 0.056}, "r2SCAN": {"vacuum_step_hafnia_less_silica_eV": -0.874, "slab_gap_eV": 2.892, "highest_filled_state_shares": {"Si": 0.0, "O": 0.95, "Hf": 0.05, "Nb": 0.0, "Sc": 0.0}, "lowest_empty_state_shares": {"Si": 0.01, "O": 0.33, "Hf": 0.03, "Nb": 0.63, "Sc": 0.0}, "threshold_shift_V": -0.967, "largest_force_left_eV_per_angstrom": 0.115, "dopants": {"Nb": {"effective_coordination_number": 4.48, "oxygen_bond_angstrom": 1.913, "share_of_its_oxygens_on_Si": 0.17, "share_of_its_oxygens_on_Hf": 0.57}, "Sc": {"effective_coordination_number": 6.09, "oxygen_bond_angstrom": 2.144, "share_of_its_oxygens_on_Si": 0.0, "share_of_its_oxygens_on_Hf": 0.85}}, "Si_O_Si_bridges": 45, "oxygens_on_one_Si": 6, "O_O_bonds": 0}, "structure_from_the_learned_potentials": {"cell_angstrom": [10.5, 10.5, 30.0], "elements": "Si O O O O Si Si O O O Si O Si O O Si Si O Si Si O O O O O O O Si O O Si O O O O O O O Si O Si Si O O Si O Si O O O O Si O O O O Si O O O Si O O Si O O Si O O Si Si Si O O O O Hf O O Hf Hf O O O O O Hf O O O O O Hf O O O Hf O O O O O O Hf O O Hf Hf Hf O O O O O Hf O O Hf Hf Hf O O Hf O O Hf O O O O Hf Hf O O Hf O Hf O Hf Hf O Hf Hf O Nb Nb O O Nb O Nb O Sc O O O O Sc O O Nb O O O O O O O Nb O", "tags": "11111010010010001101010101001101001111001001101010010010000111100101101111211121121112111212112221221111212212122111111222222121212211222212222211111111111111111111111111", "positions_angstrom": [[8.135, 2.815, 13.983], [5.026, 8.684, 12.67], [1.484, 0.786, 14.754], [8.365, 9.787, 12.689], [6.61, 5.181, 12.114], [1.683, 9.349, 6.1], [9.213, 6.791, 9.851], [3.358, 4.165, 8.696], [4.925, 0.256, 5.858], [8.804, 7.927, 10.973], [9.61, 0.079, 6.285], [5.833, 0.377, 8.325], [4.141, 1.92, 11.46], [0.012, 7.313, 8.977], [5.95, 8.423, 5.529], [5.747, 9.278, 8.595], [8.701, 2.392, 10.131], [3.198, 6.297, 10.544], [7.364, 8.308, 6.373], [6.429, 3.607, 11.828], [2.105, 6.207, 7.944], [10.082, 3.127, 10.657], [8.967, 1.576, 6.107], [8.281, 4.484, 14.019], [4.511, 8.769, 7.649], [5.408, 8.98, 10.133], [7.072, 8.589, 7.956], [4.584, 9.181, 6.055], [8.9, 0.904, 10.74], [3.142, 1.858, 12.735], [1.116, 0.447, 8.405], [4.886, 3.35, 11.467], [8.209, 4.13, 6.797], [3.106, 8.949, 5.377], [7.799, 7.123, 13.371], [1.439, 7.916, 11.573], [7.428, 3.211, 10.657], [5.204, 0.688, 11.576], [8.014, 2.541, 7.029], [8.266, 6.064, 8.697], [8.778, 8.192, 12.625], [0.682, 6.831, 7.572], [0.907, 7.991, 6.494], [8.074, 2.238, 15.459], [4.697, 9.658, 11.423], [1.533, 2.036, 8.39], [9.34, 0.52, 12.243], [8.243, 2.182, 8.601], [1.248, 4.773, 9.668], [2.145, 10.183, 7.412], [6.48, 2.259, 6.621], [1.499, 9.54, 11.262], [10.131, 0.107, 7.842], [10.202, 5.732, 6.916], [6.768, 2.671, 13.112], [7.892, 6.78, 6.203], [8.597, 5.654, 7.147], [3.987, 2.076, 7.43], [8.492, 9.428, 5.965], [9.498, 5.582, 10.876], [0.254, 4.593, 10.886], [3.082, 9.828, 11.396], [0.427, 10.361, 12.295], [5.31, 1.259, 7.062], [0.48, 10.253, 5.406], [3.4, 1.853, 10.038], [3.064, 2.584, 8.629], [1.123, 10.172, 9.835], [3.246, 6.45, 13.141], [2.675, 5.5, 9.263], [2.218, 6.484, 11.879], [7.162, 5.64, 13.576], [4.593, 2.78, 19.303], [0.218, 8.067, 20.859], [1.942, 9.328, 22.809], [2.659, 9.02, 14.197], [3.635, 9.501, 19.294], [0.902, 8.496, 16.162], [8.94, 9.328, 22.807], [0.11, 9.678, 19.352], [1.929, 6.97, 20.543], [3.692, 9.001, 24.622], [0.235, 0.314, 17.514], [9.087, 8.415, 18.966], [2.781, 6.298, 18.68], [1.938, 1.355, 22.607], [7.279, 4.184, 19.299], [9.278, 3.319, 19.75], [3.586, 5.375, 20.947], [5.441, 4.076, 22.808], [6.992, 2.757, 17.849], [8.942, 4.08, 22.811], [5.566, 6.941, 20.478], [3.95, 0.133, 20.97], [3.691, 1.309, 24.562], [0.19, 6.561, 24.572], [3.693, 10.44, 23.091], [5.542, 8.442, 18.868], [7.191, 6.56, 24.567], [1.942, 4.079, 22.806], [7.296, 10.009, 17.126], [7.117, 0.202, 20.885], [5.608, 5.441, 19.104], [3.714, 4.53, 19.095], [0.194, 3.75, 24.621], [3.727, 7.988, 20.67], [5.441, 7.855, 24.198], [0.19, 10.442, 23.092], [4.113, 4.808, 15.226], [7.19, 3.75, 24.623], [2.306, 3.814, 14.695], [0.19, 9.003, 24.621], [8.939, 1.356, 22.611], [4.277, 4.3, 17.092], [10.473, 4.516, 18.585], [1.734, 8.452, 18.908], [6.986, 2.752, 20.713], [5.425, 1.397, 20.48], [8.993, 6.912, 20.427], [8.94, 7.856, 24.198], [8.942, 6.607, 22.613], [3.692, 6.559, 24.57], [5.44, 2.604, 24.197], [5.439, 1.355, 22.611], [0.191, 1.309, 24.564], [8.752, 1.622, 20.611], [7.189, 9.001, 24.622], [8.754, 0.553, 18.929], [5.439, 6.603, 22.614], [5.03, 0.565, 15.908], [8.941, 2.604, 24.197], [1.94, 7.857, 24.201], [10.398, 0.33, 20.932], [4.646, 2.859, 15.008], [0.191, 5.194, 23.098], [5.442, 9.326, 22.805], [3.692, 5.193, 23.096], [7.192, 1.308, 24.568], [8.811, 1.079, 16.899], [7.192, 5.191, 23.096], [1.94, 6.607, 22.617], [1.941, 2.604, 24.193], [7.192, 10.442, 23.094], [3.691, 3.75, 24.621], [2.884, 2.097, 14.61], [0.493, 9.568, 14.696], [7.3, 5.487, 20.993], [2.901, 1.867, 16.732], [5.426, 9.568, 16.798], [9.504, 10.365, 15.333], [4.057, 7.948, 14.134], [5.157, 0.412, 18.594], [5.154, 2.275, 17.176], [3.574, 8.979, 17.262], [10.308, 2.768, 17.376], [3.221, 6.668, 15.759], [2.079, 0.523, 19.168], [7.345, 9.431, 19.219], [1.204, 5.21, 12.104], [9.248, 1.875, 13.16], [1.496, 1.766, 17.904], [5.816, 5.662, 14.527], [5.451, 8.314, 15.384], [8.71, 5.606, 18.758], [1.819, 3.511, 18.852], [0.709, 5.981, 17.268], [7.268, 7.978, 20.696], [10.138, 8.213, 13.564], [2.028, 7.277, 17.144], [0.36, 5.535, 20.425]]}, "structure_after_r2SCAN": {"cell_angstrom": [10.5, 10.5, 30.0], "elements": "Si O O O O Si Si O O O Si O Si O O Si Si O Si Si O O O O O O O Si O O Si O O O O O O O Si O Si Si O O Si O Si O O O O Si O O O O Si O O O Si O O Si O O Si O O Si Si Si O O O O Hf O O Hf Hf O O O O O Hf O O O O O Hf O O O Hf O O O O O O Hf O O Hf Hf Hf O O O O O Hf O O Hf Hf Hf O O Hf O O Hf O O O O Hf Hf O O Hf O Hf O Hf Hf O Hf Hf O Nb Nb O O Nb O Nb O Sc O O O O Sc O O Nb O O O O O O O Nb O", "tags": "11111010010010001101010101001101001111001001101010010010000111100101101111211121121112111212112221221111212212122111111222222121212211222212222211111111111111111111111111", "positions_angstrom": [[8.172, 2.79, 14.008], [5.085, 8.719, 12.688], [1.542, 0.822, 14.732], [8.42, 9.77, 12.706], [6.655, 5.164, 12.159], [1.683, 9.349, 6.1], [9.22, 6.782, 9.856], [3.358, 4.165, 8.696], [4.925, 0.256, 5.858], [8.843, 7.91, 10.996], [9.61, 0.079, 6.285], [5.833, 0.377, 8.325], [4.177, 1.931, 11.449], [0.012, 7.313, 8.977], [5.95, 8.423, 5.529], [5.747, 9.278, 8.595], [8.742, 2.374, 10.13], [3.217, 6.283, 10.542], [7.364, 8.308, 6.373], [6.481, 3.594, 11.856], [2.105, 6.207, 7.944], [10.128, 3.107, 10.652], [8.967, 1.576, 6.107], [8.336, 4.454, 14.042], [4.511, 8.769, 7.649], [5.421, 8.965, 10.131], [7.072, 8.589, 7.956], [4.584, 9.181, 6.055], [8.946, 0.882, 10.734], [3.204, 1.895, 12.742], [1.116, 0.447, 8.405], [4.954, 3.342, 11.435], [8.209, 4.13, 6.797], [3.106, 8.949, 5.377], [7.879, 7.097, 13.398], [1.459, 7.915, 11.545], [7.5, 3.196, 10.704], [5.232, 0.691, 11.548], [8.014, 2.541, 7.029], [8.266, 6.064, 8.697], [8.843, 8.176, 12.651], [0.682, 6.831, 7.572], [0.907, 7.991, 6.494], [8.127, 2.208, 15.484], [4.729, 9.658, 11.424], [1.533, 2.036, 8.39], [9.378, 0.504, 12.243], [8.243, 2.182, 8.601], [1.246, 4.782, 9.664], [2.145, 10.183, 7.412], [6.48, 2.259, 6.621], [1.531, 9.538, 11.253], [10.131, 0.107, 7.842], [10.202, 5.732, 6.916], [6.791, 2.659, 13.151], [7.892, 6.78, 6.203], [8.597, 5.654, 7.147], [3.987, 2.076, 7.43], [8.492, 9.428, 5.965], [9.507, 5.557, 10.863], [0.273, 4.585, 10.892], [3.113, 9.82, 11.393], [0.47, 10.361, 12.29], [5.31, 1.259, 7.062], [0.48, 10.253, 5.406], [3.404, 1.863, 10.043], [3.064, 2.584, 8.629], [1.141, 10.171, 9.83], [3.281, 6.493, 13.126], [2.675, 5.5, 9.263], [2.243, 6.494, 11.875], [7.226, 5.622, 13.613], [4.568, 2.808, 19.354], [0.277, 8.158, 20.907], [1.991, 9.45, 22.862], [2.721, 9.044, 14.192], [3.7, 9.577, 19.348], [1.009, 8.56, 16.178], [8.99, 9.45, 22.86], [0.158, 9.745, 19.408], [1.986, 7.051, 20.59], [3.742, 9.124, 24.674], [0.301, 0.349, 17.547], [9.135, 8.498, 19.022], [2.873, 6.377, 18.719], [1.987, 1.477, 22.66], [7.337, 4.283, 19.348], [9.33, 3.401, 19.794], [3.628, 5.464, 20.999], [5.49, 4.198, 22.86], [6.982, 2.889, 17.893], [8.991, 4.202, 22.864], [5.624, 7.023, 20.527], [3.998, 0.218, 21.016], [3.74, 1.431, 24.615], [0.239, 6.683, 24.625], [3.742, 10.562, 23.144], [5.612, 8.479, 18.906], [7.241, 6.682, 24.62], [1.992, 4.201, 22.859], [7.381, 10.033, 17.16], [7.174, 0.298, 20.946], [5.645, 5.495, 19.174], [3.759, 4.595, 19.161], [0.243, 3.872, 24.674], [3.784, 8.073, 20.713], [5.49, 7.977, 24.25], [0.24, 10.564, 23.145], [4.179, 4.827, 15.291], [7.239, 3.872, 24.676], [2.381, 3.884, 14.691], [0.24, 9.125, 24.674], [8.988, 1.478, 22.664], [4.317, 4.337, 17.155], [10.518, 4.588, 18.627], [1.79, 8.521, 18.947], [7.027, 2.844, 20.74], [5.474, 1.481, 20.542], [9.045, 7.002, 20.473], [8.99, 7.978, 24.251], [8.992, 6.729, 22.666], [3.742, 6.681, 24.622], [5.49, 2.726, 24.25], [5.488, 1.477, 22.664], [0.24, 1.431, 24.617], [8.799, 1.71, 20.656], [7.239, 9.123, 24.675], [8.801, 0.638, 18.97], [5.488, 6.725, 22.667], [5.098, 0.601, 16.01], [8.991, 2.726, 24.25], [1.99, 7.979, 24.254], [10.448, 0.43, 20.967], [4.686, 2.876, 15.044], [0.241, 5.316, 23.151], [5.492, 9.448, 22.858], [3.741, 5.315, 23.149], [7.241, 1.43, 24.621], [8.892, 1.063, 16.92], [7.241, 5.314, 23.148], [1.989, 6.729, 22.669], [1.991, 2.726, 24.246], [7.242, 10.564, 23.147], [3.74, 3.872, 24.674], [2.927, 2.152, 14.617], [0.576, 9.592, 14.693], [7.355, 5.595, 21.038], [2.904, 1.918, 16.731], [5.506, 9.579, 16.839], [9.589, 10.373, 15.344], [4.112, 7.965, 14.141], [5.274, 0.447, 18.674], [5.187, 2.32, 17.266], [3.66, 9.008, 17.316], [10.349, 2.806, 17.433], [3.283, 6.703, 15.78], [2.144, 0.591, 19.2], [7.384, 9.52, 19.281], [1.225, 5.22, 12.1], [9.271, 1.854, 13.16], [1.542, 1.837, 17.953], [5.887, 5.66, 14.572], [5.495, 8.348, 15.404], [8.772, 5.693, 18.803], [1.862, 3.595, 18.874], [0.786, 6.056, 17.313], [7.321, 8.076, 20.752], [10.212, 8.214, 13.574], [2.111, 7.34, 17.187], [0.422, 5.622, 20.449]]}, "run_times": ["melt and quench of 2 cells with the learned potential PET-MAD, 64 runs (170 atoms): 2,147 to 6,907 s each on 4 vCPUs (AMD EPYC, Intel Xeon).", "r²SCAN relaxation, 126 runs (170 atoms): 148 to 974 s each on 16 vCPUs (AMD EPYC, Intel Xeon).", "HSE06 single point, 4 runs (170 atoms): 543 to 800 s each on 16 vCPUs (AMD EPYC, Intel Xeon)."]}